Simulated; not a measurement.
{"formula": "Co2Pd9Cu", "space_group": "P4/mmm", "property": "magnetic ground state among collinear orders", "method": {"name": "r²SCAN", "program": "dft", "known_error": "On metals of V to Ni other than oxides and halides in our tests, it told rightly whether a magnet has a net moment or is an antiferromagnet in 82 of 96, made strong magnets' net moments 14% too large on average, and gave moments to 13 of 22 that have no magnetic order. Its competing phases and elements may have used any of our builds. Put on one zero, their energies agreed within 0.13 meV per atom in nine of ten, but about one magnetic run in fifty ended in another state."}, "notes": ["The moments are spins alone, and a site's is that within a sphere whose radius is about 0.4 of its atom's shortest bond.", "A label such as Pd1 counts that element's sites, in the structure's order.", "Moments that are too large can reverse the polarisation's sign, as they do in iron.", "r²SCAN puts the magnetic metals Cr, Fe and Co too low in energy beside many of their compounds, so one that has been made can seem unstable, most of all where that element is among its competing phases.", "In our tests r²SCAN made most magnetic metals' net moments too large, a few by over half. A weak moment can be several times too large, and even a large one may not be real."], "caution": "Some of these results are doubtful; see the notes after them.", "values": {"magnetic_order": "ferromagnetic", "kind_of_order_is_decided_in_this_method": true, "net_moment_μB_per_formula_unit": 7.01, "magnetisation_T": 0.48, "site_moments_μB": {"Co": 2.34, "Pd1": 0.26, "Pd2": 0.33, "Pd3": 0.34, "Pd4": 0.28}, "spin_polarisation_at_fermi_level_percent": -45, "list_of_orders": [{"order": "parallel spins", "energy_meV_per_magnetic_atom": 0}, {"order": "spins opposed in 1/4 of the Co–Co pairs at 3.83 Å, none at 3.96 Å and none at 7.67 Å", "energy_meV_per_magnetic_atom": 21}, {"order": "spins opposed in none of the Co–Co pairs at 3.83 Å, none at 3.96 Å and all at 7.67 Å", "energy_meV_per_magnetic_atom": 30}, {"order": "spins opposed in half of the Co–Co pairs at 3.83 Å, none at 3.96 Å and all at 7.67 Å", "energy_meV_per_magnetic_atom": 35}, {"order": "spins opposed in all of the Co–Co pairs at 3.83 Å, none at 3.96 Å and none at 7.67 Å", "energy_meV_per_magnetic_atom": 44}]}, "structure": {"cell": {"a": 3.83, "c": 11.629}, "sites": [["Co", "2g", 0, 0, 0.3297], ["Pd", "1c", 0.5, 0.5, 0], ["Pd", "2e", 0, 0.5, 0.5], ["Pd", "2h", 0.5, 0.5, 0.3343], ["Pd", "4i", 0, 0.5, 0.1675], ["Cu", "1a", 0, 0, 0]], "relaxed_in": "r²SCAN", "starting_structure": "a calculated one from the Alexandria database"}, "ground_state": {"method": "r²SCAN", "program": "dft", "energy_above_hull_meV_per_atom": 26}, "notes_on_the_results": {"notes": ["By their coarse meshes of k-points, the list's energies can be several meV off.", "The polarisation is averaged over about 0.1 eV, and is negative since it favours the minority spin.", "This is the lowest state found from 15 collinear starts. The list's distances and energies, per Co, are from rougher runs with fewer k-points, on the structure relaxed from parallel spins. With the full k-points, and relaxed only where that promised a gain, the best other state (spins opposed in none of the pairs at 3.83 Å, none at 3.96 Å and all at 7.67 Å) lies 15.7 meV per Co higher. The list leaves out further states, from +38 up."]}}